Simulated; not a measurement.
{"material": "Sr(111) on OsO₂(110) (rutile structure)", "family": "metal films on ceramics with which they would react", "design": {"metal": "Sr(111)", "substrate": "OsO2(110)"}, "interface": "Sr(111) on OsO₂(110) (rutile structure)", "metal_structure": "fcc", "model": "A clean film on a clean face, at 0 K. It is strained to a common cell with at least six of its atoms to a layer, and never to a smaller one or a multiple of that, even where the two lattices match, so it usually meets the face at many different sites. The work of adhesion is the work to part them, or twice the metal's surface energy if that is less. The contact angle follows from it by the Young–Dupré equation.", "method": "r²SCAN+rVV10 with PAW at 450 eV, in the DFT code. The learned potential PET-MAD searched for the face's reconstruction and the film's placing, and DFT relaxed the lowest that it found, with the ceramic's lower half held and the film's outer layers rigid. There is no dipole correction. Each material's crystal and surface energy, and an insulator's band edges, were calculated once beforehand, and aren't among this design's timed runs.", "check_against_measurements": {"summary": "This method failed its check. On 45 pairs that would react, changes in the work of adhesion were 1.3 J/m² from those of liquid drops, mostly read at second hand, where 0.45 was allowed and predicting none gives 0.94. Under half of the large changes had the right sign. The drops' works were divided by 0.78, for temperature. A real drop lies on the products of its reaction, while this film lies on the unreacted crystal. The angle was not scored, and the height and any barrier are unchecked.", "properties": {}}, "caution": "Some of these results are doubtful; see the notes after them.", "work_of_adhesion_J_per_m2": 0.86, "work_to_part_J_per_m2": 2.93, "work_to_part_before_sides_relax_J_per_m2": 3.7, "work_to_part_by_PET_MAD_J_per_m2": 2.55, "given_back_as_sides_relax_J_per_m2": {"film": 0.31, "ceramic": 0.46}, "contact_angle_degrees": 0, "metal_surface_energy_J_per_m2": 0.43, "ceramic_surface_energy_mean_of_both_faces_J_per_m2": 2.04, "first_layer_above_highest_ceramic_atom_angstrom": 1.2, "first_layer_to_nearest_ceramic_atom": {"Sr–O": {"least_angstrom": 2.35, "mean_angstrom": 2.41, "film_atoms": 6, "film_atoms_near_the_least": 6, "near_means_within_angstrom": 0.35}, "Sr–Os": {"least_angstrom": 2.89, "mean_angstrom": 2.96, "film_atoms": 6, "film_atoms_near_the_least": 6, "near_means_within_angstrom": 0.35}}, "in_the_top_angstrom_of_a_cell_of_the_bare_face": "1 O", "area_angstrom2": 100.5, "film_principal_strains": [0.0462, 0.0045], "angle_as_laid_between_film_shortest_in_plane_bond_and_face_shortest_repeat_degrees": 13.9, "k_mesh": [3, 2, 1], "crystals": ["OsO₂ is indexed in P42/mnm, with a = 4.453 Å, c = 3.190 Å, as DFT relaxed it. It started from the Crystallography Open Database's entry 9007542, which PET-MAD relaxed first."], "structure_relaxed_by_PET_MAD": {"cell_angstrom": [[-6.298, -6.381, 0.0], [6.298, -9.571, 0.0], [0.0, 0.0, 31.836]], "elements": ["O", "O", "O", "O", "O", "Os", "Os", "Os", "Os", "Os", "Os", "Os", "Os", "Os", "Os", "O", "O", "O", "O", "O", "O", "O", "O", "O", "O", "O", "O", "O", "O", "O", "O", "O", "O", "O", "O", "Os", "Os", "Os", "Os", "Os", "Os", "Os", "Os", "Os", "Os", "O", "O", "O", "O", "O", "O", "O", "O", "O", "O", "O", "O", "O", "O", "O", "O", "O", "O", "O", "O", "Os", "Os", "Os", "Os", "Os", "Os", "Os", "Os", "Os", "Os", "O", "O", "O", "O", "O", "O", "O", "O", "O", "O", "O", "O", "O", "O", "O", "Sr", "Sr", "Sr", "Sr", "Sr", "Sr", "Sr", "Sr", "Sr", "Sr", "Sr", "Sr", "Sr", "Sr", "Sr", "Sr", "Sr", "Sr", "Sr", "Sr", "Sr", "Sr", "Sr", "Sr"], "positions_angstrom": [[3.146, -6.38, 5.5], [-3.152, -9.57, 5.5], [-3.152, -6.38, 5.5], [3.146, -12.76, 5.5], [3.146, -9.57, 5.5], [-0.003, -12.76, 6.724], [-0.003, -9.57, 6.724], [-0.003, -6.379, 6.724], [-0.003, -3.189, 6.724], [6.294, -9.57, 6.724], [3.145, -4.784, 6.574], [-3.152, -7.974, 6.574], [-3.152, -4.784, 6.574], [3.145, -11.165, 6.574], [3.145, -7.974, 6.574], [1.191, -4.784, 6.613], [-5.106, -7.975, 6.613], [1.191, -14.355, 6.613], [1.191, -11.165, 6.613], [1.191, -7.975, 6.613], [-1.198, -11.165, 6.614], [-1.198, -7.975, 6.614], [-1.198, -4.784, 6.614], [-1.198, -1.594, 6.614], [5.1, -7.975, 6.614], [3.147, -6.38, 7.866], [-3.151, -9.57, 7.866], [-3.151, -6.38, 7.866], [3.147, -12.76, 7.866], [3.147, -9.57, 7.866], [-0.0, -12.761, 8.607], [-0.0, -9.571, 8.607], [-0.0, -6.38, 8.607], [-0.0, -3.19, 8.607], [6.297, -9.571, 8.607], [3.149, -6.381, 9.802], [-3.149, -9.571, 9.802], [-3.149, -6.381, 9.802], [-3.149, -3.19, 9.802], [3.149, -9.571, 9.802], [-0.0, -11.166, 9.802], [-0.0, -7.976, 9.802], [-0.0, -4.786, 9.802], [-0.0, -1.595, 9.802], [0.0, -14.357, 9.802], [-1.941, -11.166, 9.802], [-1.941, -7.976, 9.802], [-1.941, -4.786, 9.802], [4.356, -11.166, 9.802], [4.356, -7.976, 9.802], [1.941, -4.786, 9.802], [-4.356, -7.976, 9.802], [-4.356, -4.786, 9.802], [1.941, -11.166, 9.802], [1.941, -7.976, 9.802], [0.002, -12.761, 11.004], [0.002, -9.566, 10.997], [0.003, -6.377, 11.021], [-0.0, -3.192, 11.021], [6.301, -9.574, 10.994], [3.154, -6.368, 11.757], [-3.141, -9.573, 11.76], [-3.147, -6.388, 11.756], [3.154, -12.775, 11.752], [3.154, -9.568, 11.744], [0.003, -12.764, 12.967], [0.022, -9.584, 12.982], [0.003, -6.378, 13.034], [-0.0, -3.201, 13.032], [6.278, -9.565, 12.981], [3.196, -4.782, 12.984], [-3.148, -7.979, 12.972], [-3.19, -4.795, 12.974], [3.195, -11.164, 12.954], [3.106, -7.977, 12.961], [1.216, -4.79, 13.056], [-5.112, -7.98, 13.008], [1.176, -14.359, 13.011], [1.22, -11.174, 12.996], [1.184, -7.969, 13.03], [-1.169, -11.168, 13.022], [-1.182, -7.98, 13.012], [-1.211, -4.789, 13.058], [-1.179, -1.605, 13.03], [5.084, -7.971, 13.004], [3.208, -6.416, 14.278], [-3.187, -9.552, 14.371], [-3.106, -6.4, 14.365], [3.085, -12.735, 14.253], [3.152, -9.575, 14.272], [-4.429, -11.376, 15.572], [-1.685, -14.413, 15.51], [-1.888, -20.496, 15.577], [-7.676, -14.69, 15.482], [1.707, -11.16, 15.499], [1.337, -17.17, 15.476], [-3.772, -8.931, 19.432], [-2.733, -13.165, 19.49], [-1.648, -17.451, 19.1], [-6.913, -12.151, 19.411], [-5.882, -16.363, 19.425], [1.42, -14.238, 19.102], [-3.07, -6.548, 22.834], [-2.02, -10.801, 22.834], [-0.97, -15.055, 22.834], [-6.219, -9.738, 22.834], [-5.169, -13.992, 22.834], [-4.119, -18.245, 22.834], [-4.469, -11.51, 26.336], [-3.42, -15.764, 26.336], [-2.37, -20.018, 26.336], [-7.618, -14.7, 26.336], [-0.271, -12.574, 26.336], [0.779, -16.827, 26.336]]}, "structure_relaxed_by_DFT": {"cell_angstrom": [[-6.298, -6.381, 0.0], [6.298, -9.571, 0.0], [0.0, 0.0, 31.836]], "elements": ["O", "O", "O", "O", "O", "Os", "Os", "Os", "Os", "Os", "Os", "Os", "Os", "Os", "Os", "O", "O", "O", "O", "O", "O", "O", "O", "O", "O", "O", "O", "O", "O", "O", "O", "O", "O", "O", "O", "Os", "Os", "Os", "Os", "Os", "Os", "Os", "Os", "Os", "Os", "O", "O", "O", "O", "O", "O", "O", "O", "O", "O", "O", "O", "O", "O", "O", "O", "O", "O", "O", "O", "Os", "Os", "Os", "Os", "Os", "Os", "Os", "Os", "Os", "Os", "O", "O", "O", "O", "O", "O", "O", "O", "O", "O", "O", "O", "O", "O", "O", "Sr", "Sr", "Sr", "Sr", "Sr", "Sr", "Sr", "Sr", "Sr", "Sr", "Sr", "Sr", "Sr", "Sr", "Sr", "Sr", "Sr", "Sr", "Sr", "Sr", "Sr", "Sr", "Sr", "Sr"], "positions_angstrom": [[3.146, -6.38, 5.5], [-3.152, -9.57, 5.5], [-3.152, -6.38, 5.5], [3.146, -12.76, 5.5], [3.146, -9.57, 5.5], [-0.003, -12.76, 6.724], [-0.003, -9.57, 6.724], [-0.003, -6.379, 6.724], [-0.003, -3.189, 6.724], [6.294, -9.57, 6.724], [3.145, -4.784, 6.574], [-3.152, -7.974, 6.574], [-3.152, -4.784, 6.574], [3.145, -11.165, 6.574], [3.145, -7.974, 6.574], [1.191, -4.784, 6.613], [-5.106, -7.975, 6.613], [1.191, -14.355, 6.613], [1.191, -11.165, 6.613], [1.191, -7.975, 6.613], [-1.198, -11.165, 6.614], [-1.198, -7.975, 6.614], [-1.198, -4.784, 6.614], [-1.198, -1.594, 6.614], [5.1, -7.975, 6.614], [3.147, -6.38, 7.866], [-3.151, -9.57, 7.866], [-3.151, -6.38, 7.866], [3.147, -12.76, 7.866], [3.147, -9.57, 7.866], [-0.0, -12.761, 8.607], [-0.0, -9.571, 8.607], [-0.0, -6.38, 8.607], [-0.0, -3.19, 8.607], [6.297, -9.571, 8.607], [3.149, -6.381, 9.802], [-3.149, -9.571, 9.802], [-3.149, -6.381, 9.802], [-3.149, -3.19, 9.802], [3.149, -9.571, 9.802], [0.0, -11.166, 9.802], [0.0, -7.976, 9.802], [0.0, -4.786, 9.802], [0.0, -1.595, 9.802], [0.0, -14.357, 9.802], [-1.941, -11.166, 9.802], [-1.941, -7.976, 9.802], [-1.941, -4.786, 9.802], [4.356, -11.166, 9.802], [4.356, -7.976, 9.802], [1.941, -4.786, 9.802], [-4.356, -7.976, 9.802], [-4.356, -4.786, 9.802], [1.941, -11.166, 9.802], [1.941, -7.976, 9.802], [0.001, -12.76, 10.996], [-0.01, -9.55, 10.981], [-0.003, -6.376, 11.003], [0.001, -3.196, 11.001], [6.307, -9.59, 10.981], [3.137, -6.372, 11.741], [-3.15, -9.574, 11.744], [-3.155, -6.383, 11.741], [3.151, -12.772, 11.737], [3.143, -9.57, 11.733], [-0.008, -12.765, 12.952], [0.016, -9.604, 12.971], [-0.006, -6.383, 13.034], [-0.006, -3.191, 13.028], [6.266, -9.543, 12.972], [3.176, -4.786, 12.95], [-3.155, -7.977, 12.933], [-3.19, -4.79, 12.941], [3.192, -11.166, 12.929], [3.09, -7.978, 12.935], [1.214, -4.794, 13.049], [-5.109, -7.967, 12.989], [1.179, -14.356, 12.994], [1.225, -11.18, 12.989], [1.169, -7.975, 13.061], [-1.192, -11.172, 13.002], [-1.202, -7.988, 12.994], [-1.226, -4.779, 13.043], [-1.184, -1.599, 13.054], [5.056, -7.965, 12.992], [3.186, -6.403, 14.207], [-3.198, -9.546, 14.274], [-3.112, -6.403, 14.271], [3.099, -12.744, 14.194], [3.139, -9.576, 14.204], [-4.412, -11.337, 15.542], [-1.789, -14.4, 15.478], [-1.902, -20.561, 15.522], [-7.668, -14.716, 15.426], [1.777, -11.166, 15.472], [1.354, -17.169, 15.412], [-3.774, -8.947, 19.347], [-2.75, -13.19, 19.416], [-1.657, -17.486, 19.142], [-6.917, -12.183, 19.329], [-5.9, -16.387, 19.332], [1.441, -14.26, 19.121], [-3.049, -6.554, 22.768], [-2.0, -10.808, 22.768], [-0.95, -15.061, 22.768], [-6.198, -9.744, 22.768], [-5.148, -13.998, 22.768], [-4.099, -18.252, 22.768], [-4.449, -11.516, 26.27], [-3.399, -15.77, 26.27], [-2.35, -20.024, 26.27], [-7.598, -14.707, 26.27], [-0.25, -12.58, 26.27], [0.799, -16.834, 26.27]]}, "work_of_adhesion_is_capped": "The calculated work to part is larger than the metal's own work of cohesion, so the work of adhesion is the latter. The work to part is the interface's, and a margin of under about 0.1 J/m² doesn't settle which would break first.", "notes_on_the_results": {"known_limit": "The work to part is the strained film's, while the metal's surface energy is the unstrained one. The contact angle, the cap on the work of adhesion and any interface energy therefore mix the two, and may be biased where the strain changes the film's area by over 5%, as it does in this cell. The size of that bias wasn't calculated. There is no Hubbard U, and no spin unless the metal is a magnet, so the oxide's metal ions at the cut face may be poorly described. ", "warnings": ["The first layer's atoms have moved sideways against one another by 1.1 Å in rms, so that layer has turned or rearranged under the rest of the film, and the results are for that structure. In PET-MAD this placing takes 2.55 J/m² to part, against a median of 2.55 for all 16.", "By PET-MAD's energies of known phases, these two would react, by 1.76 eV an atom. This is their contact before any new phase has grown."]}, "run_times": ["search of a film's placings with PET-MAD (114 atoms): 118 s on 16 vCPUs (Intel Xeon).", "r²SCAN+rVV10 relaxation of a slab, 5 runs (24 to 114 atoms): 68 to 600 s each on 16 vCPUs (Intel Xeon)."]}